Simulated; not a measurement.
{"material": "amorphous Si₃₃Se₆₇", "family": "infrared chalcogenide glasses", "design": {"base": "Se", "second": "Si", "second_percent": 33, "third": null, "third_percent": 0, "fourth": null, "fourth_percent": 0}, "nominal_atomic_percent": {"Se": 67.0, "Si": 33.0}, "method": "One cell of this glass, which learned potentials quenched from the melt and DFT then relaxed. One cell's values scatter about the glass's. The melts were cooled under a load, which was chosen to bring six trial glasses near their measured densities. So fast a quench leaves more disorder than a real glass has, and the composition may really crystallise or unmix. VASP then calculated the cells in r²SCAN+rVV10 at one k-point, without spin. A cell counts as relaxed if no force is over 0.15 eV/Å. A learned potential proposes how the ions follow a strain or a field, and directions in which it slides are pinned. That can leave one cell's modulus a fifth too high. The moduli are Voigt's averages, an upper bound. Neighbours are counted within 0.4 Å of the sum of their covalent radii but not across four-membered rings, and their means are over the atoms. The mean bond length averages each kind of bond's median. The formation energy is from the elements' crystals and molecules, whose runs had their own cutoff and k-meshes, with no correction. The electrons' responses are plain r²SCAN's. The spectrum is of independent electrons on a finer mesh, with the empty bands raised by HSE06's shift. Tauc's line is fitted where α is 100,000 to 400,000 per cm. The index is at 1550 nm, from that spectrum alone. The index leaves out the defects' absorption, below the Tauc gap or under 0.25 eV in r²SCAN. A nearly gapless cell's index can be a fifth from the others'.", "check_against_measurements": {"summary": "Against measurements on chalcogenide films and glasses, this method's mean error, and its root-mean-square error in a change, were: density 3% low and 4% (32 cases, and 1 with no value); Young's modulus 14% low and 20% (32 cases); index 7% high and 11% (18 cases); dielectric constant κ 4% high and 24% (8 cases, and 2 with no value); Tauc gap 22% low and 29% (27 cases). Over amorphous materials of all sorts, they were 1% high and 2% for 50 bond lengths, and 1% high and 13% for 53 coordination numbers. Between like materials the Tauc gap did no better than predicting no change. There were too few cases to judge dielectric constant κ. No formation energy or thermal conductivity was compared.", "properties": {"density": {"bar": "met", "least_change_taken_as_resolved": "10%"}, "Young's modulus": {"bar": "missed, with an error in a change of 20%, against a bar of 13% and 44% for predicting no change", "least_change_taken_as_resolved": "22%"}, "refractive index": {"bar": "missed, with an error in a change of 11%, against a bar of 3.5% and 22% for predicting no change", "least_change_taken_as_resolved": "13%"}, "mean bond length": {"bar": "missed, with an error in a change of 2.7% among films, against a bar of 2% and 22% for predicting no change", "least_change_taken_as_resolved": "4%"}, "mean coordination number": {"bar": "missed, with an error in a change of 13% (15% among films), against a bar of 10% and 69% for predicting no change", "least_change_taken_as_resolved": "17%"}}, "failed": {"Tauc gap, between like materials": "an error in a change of 29%, against a bar of 9% and 24% for predicting no change"}}, "atoms_in_the_cell": {"Se": 67, "Si": 33}, "density_g_per_cm3": 3.304, "youngs_modulus_gpa": 10.507, "mean_coordination": 2.68, "mean_bond_length_angstrom": 2.292, "formation_energy_ev_per_atom": -0.373, "static_dielectric_constant": 5.839, "refractive_index": 2.111, "tauc_gap_ev": 2.735, "bulk_modulus_gpa": 10.386, "shear_modulus_gpa": 3.946, "electronic_dielectric_constant": 4.507, "hse06_gap_between_levels_at_gamma_ev": 1.616, "failures": [], "structure_from_the_learned_potential": {"cubic_cell_side_angstrom": 14.549, "positions_angstrom": {"Se": [[5.782, 13.333, 3.358], [1.926, 7.156, 8.564], [12.621, 6.883, 5.69], [0.699, 0.638, 10.471], [2.165, 0.559, 3.848], [5.54, 2.553, 3.158], [5.601, 13.136, 8.529], [2.245, 8.838, 0.242], [1.998, 12.272, 8.945], [4.584, 0.574, 11.32], [7.82, 1.437, 9.479], [12.016, 6.499, 12.432], [1.665, 7.176, 4.724], [7.209, 4.475, 5.739], [10.088, 3.66, 11.101], [10.016, 9.18, 6.631], [2.18, 12.412, 12.602], [7.683, 1.584, 13.278], [1.546, 12.485, 1.502], [14.396, 14.548, 6.845], [8.524, 11.793, 1.346], [11.018, 9.348, 2.972], [4.319, 3.476, 13.751], [10.474, 4.301, 7.293], [13.686, 10.311, 7.023], [13.585, 6.053, 1.486], [13.475, 11.78, 10.765], [14.525, 9.63, 3.313], [10.881, 14.412, 11.13], [4.683, 8.303, 6.13], [9.36, 5.389, 5.497], [3.784, 4.748, 6.795], [3.142, 1.084, 7.516], [12.52, 11.777, 5.578], [10.35, 10.466, 10.365], [5.878, 9.668, 0.109], [12.27, 12.882, 2.434], [12.227, 7.506, 9.127], [7.713, 0.73, 5.839], [7.253, 9.864, 8.331], [7.584, 12.568, 11.359], [5.601, 6.83, 8.975], [0.837, 3.364, 5.478], [4.562, 6.952, 2.462], [13.856, 10.455, 14.241], [7.743, 8.236, 11.524], [6.967, 6.11, 0.358], [4.785, 0.078, 0.316], [7.571, 8.724, 3.286], [10.578, 4.28, 0.229], [13.517, 2.287, 2.39], [13.639, 4.086, 8.256], [2.112, 3.874, 1.99], [14.192, 3.668, 13.532], [9.541, 12.892, 8.01], [12.866, 3.323, 6.129], [13.611, 14.232, 13.667], [3.229, 3.957, 10.312], [9.486, 8.427, 14.518], [8.88, 11.885, 4.962], [9.242, 2.658, 3.103], [10.839, 11.627, 13.447], [10.2, 0.392, 0.638], [4.631, 10.129, 10.815], [3.731, 10.282, 3.259], [6.868, 4.718, 11.182], [4.161, 6.902, 12.417]], "Si": [[6.25, 11.305, 9.736], [9.409, 10.618, 8.269], [0.867, 10.306, 1.328], [0.898, 12.93, 10.822], [12.174, 8.62, 7.122], [12.27, 5.786, 7.642], [7.997, 2.775, 11.37], [3.642, 8.196, 4.135], [6.182, 0.631, 2.06], [1.529, 1.177, 5.94], [5.555, 7.962, 10.954], [0.447, 12.421, 14.073], [12.286, 12.997, 12.301], [1.007, 2.44, 3.341], [7.432, 2.564, 4.464], [6.423, 14.377, 10.245], [10.095, 5.268, 12.78], [7.476, 8.255, 1.026], [4.686, 4.716, 11.884], [2.955, 6.871, 6.543], [5.403, 1.532, 13.248], [8.587, 0.626, 2.27], [1.442, 14.422, 8.469], [3.634, 5.658, 8.877], [14.532, 3.999, 1.199], [12.581, 5.173, 14.18], [4.174, 8.97, 1.442], [8.381, 6.834, 13.26], [9.732, 12.67, 10.247], [9.037, 10.487, 3.145], [12.61, 10.878, 3.474], [7.913, 13.778, 4.076], [10.567, 12.709, 0.896]]}}, "structure_relaxed_by_dft": {"cubic_cell_side_angstrom": 14.62, "positions_angstrom": {"Se": [[5.948, 13.213, 3.257], [1.973, 7.374, 8.732], [12.326, 6.578, 5.652], [0.614, 0.74, 10.563], [1.791, 0.654, 3.937], [5.581, 2.355, 3.149], [5.662, 13.136, 8.623], [2.463, 8.984, 0.161], [1.901, 12.548, 8.846], [4.733, 0.637, 11.334], [7.996, 1.364, 9.513], [12.036, 6.519, 12.338], [1.688, 7.257, 4.817], [6.868, 4.18, 5.859], [10.178, 3.658, 11.098], [10.237, 9.307, 6.615], [2.282, 12.618, 12.559], [7.842, 1.561, 13.306], [1.646, 12.557, 1.435], [14.157, 0.356, 6.998], [8.741, 11.751, 1.367], [11.219, 9.341, 3.025], [4.468, 3.445, 13.851], [9.469, 5.825, 8.066], [13.97, 9.909, 6.788], [13.786, 6.184, 1.241], [13.625, 11.872, 10.819], [0.077, 9.56, 3.12], [10.984, 14.472, 11.197], [4.731, 8.324, 6.207], [8.62, 5.768, 5.898], [3.571, 4.817, 6.987], [2.889, 1.324, 7.497], [12.95, 11.669, 5.6], [10.536, 10.513, 10.408], [6.04, 9.716, 0.193], [12.475, 12.879, 2.427], [12.408, 7.374, 9.076], [7.751, 0.552, 5.846], [7.437, 9.858, 8.421], [7.689, 12.598, 11.408], [5.646, 6.808, 9.072], [0.566, 3.619, 5.395], [4.62, 7.012, 2.531], [14.116, 10.517, 14.127], [7.887, 8.216, 11.607], [7.097, 6.147, 0.423], [4.971, 14.609, 0.229], [7.777, 8.713, 3.34], [10.774, 4.271, 0.151], [13.569, 2.454, 2.16], [12.981, 3.766, 8.445], [2.136, 3.93, 1.945], [14.373, 3.778, 13.396], [9.664, 12.937, 8.062], [11.521, 3.165, 6.613], [13.74, 14.317, 13.727], [3.181, 4.094, 10.517], [9.643, 8.418, 14.58], [9.078, 11.908, 4.991], [9.294, 2.616, 3.197], [11.014, 11.677, 13.525], [10.334, 0.345, 0.701], [4.765, 10.124, 10.874], [3.797, 10.337, 3.313], [6.94, 4.666, 11.175], [4.36, 6.922, 12.574]], "Si": [[6.393, 11.304, 9.797], [9.601, 10.638, 8.306], [0.983, 10.374, 1.211], [0.927, 13.115, 10.811], [12.302, 8.343, 7.102], [11.683, 5.356, 7.514], [8.118, 2.742, 11.384], [3.678, 8.249, 4.219], [6.31, 0.498, 2.031], [1.198, 1.52, 5.965], [5.692, 7.962, 11.037], [0.57, 12.529, 14.052], [12.418, 13.075, 12.35], [0.87, 2.648, 3.364], [7.449, 2.428, 4.525], [6.555, 14.409, 10.284], [10.174, 5.235, 12.797], [7.648, 8.29, 1.075], [4.794, 4.718, 11.988], [2.925, 6.984, 6.679], [5.561, 1.516, 13.288], [8.715, 0.574, 2.32], [1.243, 0.092, 8.465], [3.587, 5.772, 9.034], [0.076, 4.081, 1.013], [12.736, 5.245, 14.077], [4.304, 9.033, 1.503], [8.503, 6.822, 13.356], [9.875, 12.704, 10.29], [9.247, 10.481, 3.202], [12.834, 10.873, 3.462], [8.029, 13.728, 4.077], [10.752, 12.729, 0.921]]}}, "run_times": ["melt and quench on a learned NEP in LAMMPS, and an anneal on PET-MAD-S 1.6, 6 runs (100 atoms): 668 to 1,056 s each on 4 vCPUs (AMD EPYC, Intel Xeon).", "r²SCAN+rVV10 relaxation in VASP, 6 runs (100 atoms): 309 to 1,628 s each on 16 vCPUs (AMD EPYC, Intel Xeon).", "r²SCAN response to a field in VASP, 4 runs (100 atoms): 985 to 1,423 s each on 16 vCPUs (AMD EPYC, Intel Xeon).", "r²SCAN+rVV10 force constants in VASP, 4 runs (100 atoms): 311 to 837 s each on 16 vCPUs (AMD EPYC, Intel Xeon).", "r²SCAN+rVV10 elastic constants in VASP, 4 runs (100 atoms): 772 to 1,144 s each on 16 vCPUs (Intel Xeon).", "HSE06 levels in VASP, 4 runs (100 atoms): 134 to 323 s each on 16 vCPUs (AMD EPYC, Intel Xeon).", "r²SCAN optical spectrum in VASP, 4 runs (100 atoms): 354 to 508 s each on 16 vCPUs (Intel Xeon).", "r²SCAN+rVV10 elastic constants in VASP, with no result, 2 runs: 882 to 1,124 s each on 16 vCPUs (AMD EPYC, Intel Xeon)."]}